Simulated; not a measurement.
{"formula": "K5Y2Si4O13F", "space_group": "P2_1/m", "property": "point defect", "of": {"defect": "P on Si's site", "site": ["Si", "2e", 0.2129, 0.25, 0.0766]}, "method": {"name": "r²SCAN supercell at one k-point, searched from several starting structures in PBEsol, corrected for its size, and set against HSE06's band edges", "program": "VASP 6.6.1, with our DFT code for the band edges and the permittivity, and pydefect 0.10.1 for the correction"}, "notes": ["The remaining notes are on the crystal's structure and ground state.", "The gap in r²SCAN is typically 20 to 30% too narrow, by our tests."], "caution": "Some of these results are doubtful; see the notes after them.", "structure": {"cell": {"a": 7.145, "b": 5.779, "c": 17.972, "beta": 92.45}, "sites": [["K", "2e", 0.0246, 0.25, 0.2502], ["K", "2e", 0.2932, 0.25, 0.6838], ["K", "2e", 0.2984, 0.25, 0.4949], ["K", "2e", 0.6284, 0.25, 0.8049], ["K", "2e", 0.7687, 0.25, 0.0107], ["Y", "2e", 0.0944, 0.25, 0.8691], ["Y", "2e", 0.8303, 0.25, 0.6099], ["Si", "2e", 0.2129, 0.25, 0.0766], ["Si", "2e", 0.4615, 0.25, 0.3261], ["Si", "2e", 0.5836, 0.25, 0.168], ["Si", "2e", 0.8362, 0.25, 0.4166], ["O", "2e", 0.1806, 0.25, 0.9865], ["O", "2e", 0.431, 0.25, 0.2343], ["O", "2e", 0.446, 0.25, 0.0917], ["O", "2e", 0.6891, 0.25, 0.3413], ["O", "2e", 0.7195, 0.25, 0.4921], ["O", "4f", 0.0441, 0.5161, 0.5929], ["O", "4f", 0.1268, 0.0179, 0.1126], ["O", "4f", 0.2931, 0.5173, 0.8283], ["O", "4f", 0.3739, 0.0146, 0.3558], ["F", "2e", 0.9592, 0.25, 0.742]], "relaxed_in": "r²SCAN", "starting_structure": "a calculated one from the Materials Project"}, "values": {"host_band_gap_eV": 6.17, "stable_charges": [1, -1], "transition_levels": [{"charges": "+1/-1", "above_valence_band_eV": 4.69, "below_conduction_band_eV": 1.49}], "formation_energy_with_fermi_level_at_valence_band_top_eV": {"+1": -3.04, "-1": 6.33}, "formation_energy_with_fermi_level_in_mid_gap_eV": 0.05, "growth_for_these_energies": {"favours_the_defect": "most", "chemical_potentials_from_elements_at_0_K_eV": {"P": -0.17, "Si": -1.49}, "in_equilibrium_with": ["solid K₂YF₅ from the Materials Project", "solid K₉Y₃Si₁₂O₃₂F₂ from the Materials Project", "solid K₃P₇ (structure by analogy)", "solid Y₂Si₂O₇ from the Materials Project", "solid K₃Y(PO₄)₂ (structure by analogy)"]}}, "ground_state": {"method": "r²SCAN", "program": "our DFT code", "energy_above_hull_meV_per_atom": 0, "magnetic_order": "none"}, "notes_on_the_results": {"notes": ["Charges from +1 to −1 were calculated, in a supercell of 100 atoms whose images lie 9.2 Å apart. There, at one mean-value k-point, away from Γ, VASP relaxed 14 defect structures with PBEsol, and then, with r²SCAN, the best at each charge that the defect held. A relaxation stops, often at its first step in the second functional, once it is predicted to gain under 4 meV more in the first or 8 meV in the second, and that gain is counted. One that runs out of steps may have up to 50 meV left. The size correction (after Kumagai and Oba) uses a static permittivity of 8.1 to 11.4 by axis. Of three sites it is on the one that is lowest at a charge of +1, by 0.32 and 0.44 eV in PBEsol. Its other charges were started only there, and on another site its levels may differ. Of the four sites that Si has, only three were calculated.", "Aligned by the mean electrostatic potential, HSE06's valence-band top lies 0.78 eV below r²SCAN's, and its conduction-band bottom 0.21 eV above r²SCAN's, whose gap is 5.18 eV with the supercell's settings. Unless it is said below, a deep level stays put while those edges move, so its depth changes by that edge's shift.", "The level (+1/−1) takes more than one electron at once (negative U), and there the charge 0 lies 0.16 eV higher with its electron self-trapped (and its self-interaction taken out).", "At a charge of +1, it has 4 O at 1.52 to 1.60 Å, where Si had 4 O at 1.62 to 1.68 Å. At a charge of −1, it has 3 O at 1.61 Å, where Si had 4 O at 1.62 to 1.68 Å (of which 1 O is now 3.43 Å away), and lies 1.3 Å off the site, and 3 K atoms have moved 1.2 to 1.3 Å off their sites.", "The following capture's numbers are only for information, and aren't settled, since one of its two states is never stable. At a charge of 0 the defect can capture a hole from the valence-band top, which frees 4.85 eV. The atoms then move, by 6.4 amu^½ Å in mass-weighted distance, and give 3.80 eV to phonons, so the emission peaks at 1.04 eV. Of that relaxation, 0.36 eV is the correction for the cell's size, mostly for the ions' polarisation beyond it. The motion and its forces are only those within the cell. By the forces that set off that motion, the phonons' mean energy is 53 meV, and so the Huang–Rhys factor is 71. That makes the band 1.06 eV wide at half its height in the cold, and 1.21 eV at 300 K. The two states' parabolas cross 0.07 eV up, which is the classical barrier to capture without light. Any error in HSE06's gap passes into these energies. This capture is at the level (+1/0), 4.85 eV above the valence-band top and 1.33 eV below the conduction-band bottom. That isn't among the levels above, since the state at a charge of 0 misses being stable by 0.16 eV where it comes nearest. In that state the electron traps itself. 30% of its orbital is on one P, with 53% in all on three O nearby. The P's 4 bonds to O, of 1.52 to 1.60 Å, lengthen by between 0.04 and 0.46 Å. The P moves 0.25 Å relative to those neighbours.", "With the Fermi level at the valence-band top, the formation energy is 1.81 eV at a charge of 0. By these runs that charge is never stable.", "F₂ and O₂ are taken as no richer than at 1000 K and 1 bar, and all else is at 0 K. With the Fermi level less than 3.04 eV above the valence-band top its energy is below zero, so it would form until it had pushed the Fermi level back.", "Only the nearest neighbours are listed, so longer bonds may be left out. HSE06 often makes so wide a gap too narrow, by a few tenths of an eV or, in the widest, by over 2 eV, so levels may lie further from one edge or both than is given, and one just inside the true gap may be missed. The edges' error also passes into the formation energies of charged states, and of those with a shallow or localised carrier."], "on_the_method": {"known_error": "Twenty donors' levels were 0.15 eV from measured ones on average, but the seven deeper than 0.1 eV were 0.4 off and the worst 1.4; formation energies were 0.5 eV off for Schottky and Frenkel pairs, nearly all in halides, and a like calculation of neutral oxygen vacancies was 0.8 eV off."}}, "run_times": {"this_property": ["Our DFT code, r²SCAN single point (50 atoms, 12 k-points): 25 s on 4 vCPUs (AMD EPYC).", "Our DFT code, HSE06 single point (50 atoms, 8 k-points): 61 s on 32 vCPUs (AMD EPYC).", "Our DFT code, r²SCAN single point with band energies (50 atoms, 24 k-points, bands at 4 k-points): 12 s on 16 vCPUs (AMD EPYC).", "Our DFT code, r²SCAN DFPT Γ-point phonons, permittivity and Born charges with their ground state (50 atoms, 12 k-points, further k-points of its own for the field's response): 2.6 min on 16 vCPUs (AMD EPYC).", "pydefect, finite-size charge corrections, 19 runs: 2 to 4 s each on 4 vCPUs, summing to 43 s.", "Its runs, timed or not, include those on the perfect crystal, and any on an element, but not those behind its hull of competing phases."]}}